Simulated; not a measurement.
{"formula": "Ni3InN", "space_group": "Pm-3m", "property": "optical response and colour of a metal", "method": {"name": "r²SCAN", "program": "dft", "known_error": "In our tests on 21 metals, its reflectance near 633 nm missed the measured one by 4 percentage points in the median, but by 19 to 28 in copper, TiN and AuAl₂, and in an earlier test by 38 in VN."}, "notes": ["The spectrum is that of independent particles, without local fields or spin–orbit coupling. The free electrons' damping isn't calculated, but taken as 0.1 eV. The transitions between bands are smeared by 0.1 eV, and their lifetimes, which would smooth peaks and dips, are left out.", "A reflectance is a flat surface's at normal incidence, and the colour is that of its mirror reflection in daylight. They and ε are means over polarisations. The film is free-standing and has that mean ε, and the sunlight is AM1.5G. The sphere is far smaller than the wavelength, and a value for a range is a mean over photon energy. The dip is the lowest clear local minimum from 390 to 750 nm, and its place is only rough.", "The lowest plasmon is taken as the first energy at which ε₁ rises through zero with an ε₂ under 2, or under 5 if that zero is sharp. The strongest peak of energy loss can lie far higher. Over 8 eV ε₁ often grazes zero, so the plasmon can be many eV wide, and another zero could have counted. Its energy hasn't been tested against measurement."], "structure": {"cell": {"a": 3.837}, "sites": [["Ni", "3c", 0, 0.5, 0.5], ["In", "1a", 0, 0, 0], ["N", "1b", 0.5, 0.5, 0.5]], "relaxed_in": "r²SCAN", "starting_structure": "a calculated one from the Materials Project"}, "values": {"unscreened_plasma_energy_of_free_electrons_eV": 3.04, "interband_onset_eV": null, "reflectance_percent": {"450 nm": 39, "550 nm": 38, "633 nm": 34, "650 nm": 35}, "permittivity_at_633_nm": {"ε1": 5.2, "ε2": 8.9}, "dip_in_reflectance": {"wavelength_nm": 620, "reflectance_percent": 33}, "interband_ε2": {"0.5 eV": 33, "0.75 eV": 26, "1 eV": 19, "1.25 eV": 17, "1.5 eV": 16, "2 eV": 8.5, "3 eV": 12, "5 eV": 8.5}, "colour_CIELAB": {"L*": 67, "a*": -4, "b*": -2, "C*": 4}, "sunlight_absorbed_by_an_opaque_piece_percent": 56, "daylight_through_a_10_nm_film_percent": 38, "absorption_of_a_small_sphere_in_water_um2_per_um3": {"400 to 700 nm": 13, "700 to 1350 nm": 7.7}, "mean_interband_ε2_from_800_to_2500_nm": 21}, "ground_state": {"method": "r²SCAN", "program": "dft", "energy_above_hull_meV_per_atom": 0, "magnetic_order": "none"}, "notes_on_the_results": {"notes": ["The mean ε₁ first rises through zero at 0.92 eV, but with an ε₂ of 21 that is too damped to count as a plasmon. The lowest zero that is sharp, or has little loss, is the plasmon at 14.85 eV.", "Up to 8 eV, the mean ε₂ of the transitions between bands has local peaks of 13 at 2.9 eV and 20 at 4.4 eV. It is already over 1 at 0.3 eV, the lowest energy that is looked at, so no onset is given. A clear window, in which it stays under 1 just above the plasmon, is looked for only where the plasmon lies under 5 eV.", "Between 0.5 and 5 eV, a small sphere of it in water absorbs with its most prominent peak at 3.12 eV, where its cross-section for each volume is 21 μm² per μm³ and ε is 4.3 + 10i. By 5 eV that cross-section has risen further, to 61. The sphere's plasmon needs ε₁ near −3.5 and a small ε₂."]}, "run_times": {"this_property": ["r²SCAN single point with independent-particle optics (5 atoms, 11×11×11 k-mesh, 35 empty bands): 4.0 min on 4 vCPUs (AMD EPYC)."]}}